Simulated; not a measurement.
{"formula": "KLiIn2O4", "space_group": "Cmcm", "property": "band gap", "method": {"name": "HSE06, without phonons or spin–orbit coupling, but for the values that name the coupling", "program": "dft", "known_error": "In our tests on 31 oxides and halides of Zn, Cd, Ga, In, Ge, Sn or Sb, HSE06's gap was nearly always narrower than the measured one, by 0.55 eV on average."}, "notes": ["HSE06's band edges were sought on its k-mesh, at points where the ground state's bands lie at or near their edges, and where its own levels pointed to a narrower gap. So a place that symmetry doesn't fix is usually taken from those bands, and is only rough.", "Coordinates of k are in the reciprocal axes of the conventional cell."], "values": {"band_gap_eV": 2.58, "gap_type": "indirect", "valence_top_at": "near k = (0.14, 1, 0)", "conduction_bottom_at": "Γ", "least_direct_gap_eV": 2.72, "least_direct_gap_at": "Γ", "band_gap_with_spin_orbit_eV": 2.58}, "structure": {"cell": {"a": 3.3, "b": 10.957, "c": 11.174}, "sites": [["K", "4c", 0, 0.1013, 0.25], ["Li", "4c", 0, 0.8235, 0.25], ["In", "8f", 0, 0.3655, 0.0588], ["O", "4a", 0, 0, 0], ["O", "4c", 0, 0.4099, 0.25], ["O", "8f", 0, 0.2577, 0.6028]], "relaxed_in": "r²SCAN", "starting_structure": "a calculated one from the Alexandria database"}, "ground_state": {"method": "r²SCAN", "program": "dft", "energy_above_hull_meV_per_atom": 44, "band_gap_eV": 1.8, "magnetic_order": "none"}, "notes_on_the_results": {"notes": ["Spin–orbit coupling doesn't change the gap in r²SCAN on this structure, and so is taken not to change HSE06's."]}, "run_times": {"this_property": ["HSE06 single point with band energies (16 atoms, 54 k-points, bands at 6 k-points): 38 s on 16 vCPUs (Intel Xeon).", "r²SCAN+SOC single point with band energies (16 atoms, 48 k-points, with a search for the band edges over many further k-points): 14 s on 16 vCPUs (Intel Xeon).", "Together these used 14 vCPU-minutes.", "Of these, the runs added for a study of the band edges with spin–orbit coupling (methods run: r²SCAN+SOC) used 3.7 vCPU-minutes.", "A calculation may also rest on runs that weren't added for it."]}}